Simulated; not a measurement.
{"formula": "ZnTiO3", "space_group": "R-3c", "property": "large polarons", "method": {"name": "r²SCAN, by Fröhlich's model and Feynman's solution of it, from the band masses, the Born charges and the vibrations at Γ", "program": "dft", "known_error": "In our tests on six simple semiconductors and halides, the electrons' coupling lay within 20% of the value that follows from measurements in five (listed by Devreese, arXiv:cond-mat/0004497) and was half of it in CuCl (whose measured phonon we took from memory), and holes, edges of d or f bands and compounds of Pb, Bi or Po weren't tested."}, "notes": ["Masses are in electron masses, at the polar phonons' energy from each band edge, and α is the Fröhlich coupling. The model leaves out short-range forces, which can trap a carrier whatever its α.", "Here k is in the reciprocal vectors of the cell that is given.", "The remaining notes are on the crystal's structure and ground state.", "The gap in r²SCAN is typically 20 to 30% too narrow, by our tests."], "caution": "Some of these results are doubtful; see the notes after them.", "structure": {"cell": {"a": 5.123, "c": 13.504}, "sites": [["Zn", "6a", 0, 0, 0.25], ["Ti", "6b", 0, 0, 0], ["O", "18e", 0.376, 0, 0.25]], "relaxed_in": "r²SCAN", "starting_structure": "a guess, made by putting other elements into a known structure and scaling its cell"}, "values": {"electron_frohlich_coupling": null, "electron_polaron_binding_meV": null, "electron_polaron_mass_m_e": null, "hole_frohlich_coupling": null, "hole_polaron_binding_meV": null, "hole_polaron_mass_m_e": null, "mean_longitudinal_polar_phonon_meV": null}, "ground_state": {"method": "r²SCAN", "program": "dft", "energy_above_hull_meV_per_atom": 67, "magnetic_order": "none"}, "notes_on_the_results": {"notes": ["A vibration at Γ is imaginary, at 137i cm⁻¹, so the crystal would distort. That vibration's kinetic energy is 70% O and 21% Zn.", "ε∞ is 6.24. What follows is for the undistorted crystal, and leaves out any vibration that stays imaginary with the long wave's own field. By the others, 1/ε∞ − 1/ε₀, as a mean over directions, is 0.159. The longitudinal polar modes that screen most lie between 41 and 93 meV. Of all this, only ε∞ counts as a value.", "Electrons, at the zone-boundary point k = (0, 0.5, 1): the conductivity mass is 1.2, and α uses ⟨√m⟩² = 1.5. Summed over the polar modes, α is 2.58, and with a mean phonon of 82 meV the length √(ħ/2mω) is 5.5 Å. That is only a few atomic spacings, so the model's values are rough, and the carrier may well trap itself and hop. The polaron is bound by 218 meV, and its mass is 2.6. With the band's anisotropy, the coupling is taken to add to the polaron's mass as α = 3.43 would in a round band. By direction and band, the masses run from about 0.62 to 9.9 or more, so one mass stands for them only roughly. None of these numbers for the electrons counts as a value, since the crystal would distort, and since in r²SCAN another valley at Γ, or a flat stretch of the band, lies within 0.05 eV of their edge, and the model leaves that out.", "Holes, at a point near k = (0.01, 0.03, 0.48): the conductivity mass is 1.9, and α uses ⟨√m⟩² = 2.0, over 2 bands. Summed over the polar modes, α is 2.95, and with a mean phonon of 82 meV the length √(ħ/2mω) is 4.8 Å. The polaron is bound by 252 meV, and its mass is 3.6. The bands' mixing, which is left out, would make the polaron heavier. By direction and band, the masses run from about 1.0 to 5.2 or more, so one mass stands for them only roughly. So heavy a carrier, with so short a length, may really be a small polaron, which this model doesn't describe. None of these numbers for the holes counts as a value, since the crystal would distort.", "The remaining notes are on the crystal's structure and ground state.", "Another structure of this formula, one from the Materials Project in space group R-3, lies 58 meV per atom below the crystal."]}, "run_times": {"this_property": ["r²SCAN DFPT Γ-point phonons, permittivity and Born charges with their ground state (10 atoms, 162 k-points, further k-points of its own for the field's response): 20 s on 16 vCPUs (AMD EPYC).", "r²SCAN single point with band energies, 4 runs (10 atoms, 108 k-points): from 4 s (bands at 3 k-points) to 8 s (bands at 98 k-points) on 4 vCPUs (AMD EPYC), summing to 21 s.", "r²SCAN single point with band energies (10 atoms, 108 k-points, bands at 393 k-points): 7 s on 16 vCPUs (AMD EPYC).", "Together these used 8.6 vCPU-minutes."]}}